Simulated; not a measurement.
{"formula": "YMg9Pd3", "space_group": "C2/m", "property": "orbital make-up of the electronic states", "method": {"name": "r²SCAN, with Löwdin's projections of the states", "program": "our DFT code", "known_error": "In our tests on 61 crystals, our DFT code and VASP agreed within 0.05 eV on a centre and 1 point on a share nine times in ten, but another choice of orbitals often changes a share by 10 to 60% of itself, and typically moves a centre by 0.1 eV, or by 0.3 for an early metal's d and 0.7 for a metal's p."}, "notes": ["Our DFT code projects the states on free atoms' orbitals, made orthogonal by Löwdin's method, and our own script averages over energy, so counts and shares are approximate.", "A shell's centre is the mean energy of the middle 80% of its filled states, over all its element's atoms, and its marks are the means around their 10% and 90% points. Its count includes its share of the bonds, so a formally empty shell has one too.", "Energies are from the Fermi level, and states are counted down to −12 eV, or −17 for Y 4d. A shell may have gaps between its marks, so its centre is a mean and needn't be a level. Weight in a distant band can pull a mark far out, and the centre too.", "Densities of states are of both spins, and are converged to about 5%, except beside narrow peaks and in dips. Those at the Fermi level are averaged over about 0.1 eV, so beside a steep edge they take in its tail.", "The d shell of Y is wide enough to take in part of the neighbours' states, so its weight in the filled states and at the Fermi level can be too high."], "caution": "Some of these results are doubtful; see the notes after them.", "structure": {"cell": {"a": 5.599, "b": 13.763, "c": 7.247, "beta": 112.09}, "sites": [["Y", "2a", 0, 0, 0], ["Mg", "2c", 0, 0, 0.5], ["Mg", "8j", 0.0938, 0.3885, 0.2111], ["Mg", "8j", 0.1686, 0.1762, 0.3272], ["Pd", "2d", 0, 0.5, 0.5], ["Pd", "4e", 0.25, 0.25, 0]], "relaxed_in": "r²SCAN", "starting_structure": "a calculated one from the Alexandria database"}, "values": {"filled_shells": {"Y 4d": {"electrons_per_atom": 2.5, "centre_eV": -1.38, "lower_mark_eV": -4.0, "upper_mark_eV": -0.1}, "Pd 4d": {"electrons_per_atom": 9.6, "centre_eV": -3.16, "lower_mark_eV": -4.1, "upper_mark_eV": -2.0}}, "states_at_the_fermi_level_per_eV_per_atom": 0.47, "mean_states_per_eV_per_atom_in_ranges_from_the_fermi_level": {"−1.5 to 0 eV": 0.44, "−0.3 to 0 eV": 0.49, "0 to 0.3 eV": 0.46, "0 to 1.5 eV": 0.41}, "shares_at_the_fermi_level_percent": {"Y 4d": 28, "Pd 4d": 6, "the rest": 65}, "states_at_the_fermi_level_per_eV_per_atom_of_its_element": {"Y 4d": 1.73, "Pd 4d": 0.13}}, "ground_state": {"method": "r²SCAN", "program": "our DFT code", "energy_above_hull_meV_per_atom": 50, "magnetic_order": "none"}, "notes_on_the_results": {"notes": ["Within 1.5 eV of the Fermi level the density of states, per eV and atom and averaged over about 0.1 eV, is highest (0.52) at +0.45 eV. Within 1.5 eV of the Fermi level it is lowest (0.33) at the upper end of that range.", "The rest of the states lies in shells that aren't named, such as most elements' outer s, or in no orbital, as between the atoms. At the Fermi level it is so large that the named shells are a poor description. Most metals' empty p shells aren't projected on, so their neighbours' counts and shares take in part of that weight."]}, "run_times": {"this_property": ["Our DFT code, r²SCAN single point with density of states (13 atoms, 384 k-points, 1,960-point k-mesh for the density of states): 56 s on 16 vCPUs (AMD EPYC)."]}}